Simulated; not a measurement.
{"material": "amorphous BaO on 4H-SiC", "family": "amorphous insulators on GaN and silicon carbide", "design": {"channel": "4H-SiC", "host": "Ba", "guest": null, "share": 0.5, "nitrogen": 0}, "what": "one cell of amorphous BaO", "formula": "Ba44O44", "method": "Quenched from the melt with the learned potential PET-MAD, which also gave the vibrations, and relaxed with its cell in r²SCAN (our DFT code). The gap with vibrations is from one snapshot, so its difference from the gap at rest is noisy. A gap is at Γ. It passes over one filled level for every 20 anions, and up to as many empty ones that are spread over fewer than ten atoms. The optical permittivity is from r²SCAN in VASP.", "check_against_measurements": {"summary": "Barriers for holes were compared with 18 photoemission values from three groups, mostly of simple oxides on GaN. A change of insulator within one group's values was 0.63 eV off, against 1.03 eV for predicting no change, but among the metal oxides alone it was hardly better than predicting no change. Barriers for electrons failed the same check (1.6 eV off, no better than no change), and oxynitrides, the interface's own dipole and the other properties are unchecked.", "properties": {"barrier for holes": {"bar": "missed, with an error in a change of 0.63 eV, where 0.5 was allowed and predicting no change gives 1.03", "least_change_taken_as_resolved": "0.65 eV"}}, "failed": {"barrier for electrons": "an error in a change of 1.63 eV, against a bar of 0.50 and 1.60 for predicting no change"}}, "known_limit": "Against 12 measured cases on GaN and SiC, ten of this method's conduction edges were within about 0.8 eV, as often high as low. MgO's was about 3 eV too low, and that of an oxide of Al and Ti 1.5 eV too high. So a change in the barrier for electrons between insulators was no better than predicting none.", "caveats": ["By our own rule, a cell is partly crystallised if its cations' strongest Bragg peak is over half a perfect crystal's. Glassy ones have 0.15 to 0.4 of it, and some lie between.", "The hybrid's gaps of these glasses can miss those of real films by about 2 eV either way. Silica's is 9.9 eV against a measured 8.9 (Afanas'ev and Stesmans, 2000), and MgO's barriers on GaN are 2.3 eV for holes and 0.1 for electrons, against a measured 1.2 and 2.8 (Supardan and colleagues, 2019)."], "quench_ps": 13.8, "partly_crystallised": false, "gap_ev": {"r2scan": 2.125, "hse06": 2.964, "dielectric_dependent_pbe0": 3.874, "dielectric_dependent_pbe0_with_vibrations": 3.733}, "cations": {"Ba": {"anions_around": 4.591, "median_bond_angstrom": 2.637}}, "largest_force_left_ev_angstrom": 0.176, "structure_from_learned_potential": {"lattice_angstrom": [[13.47, 0.0, 0.0], [0.0, 13.47, 0.0], [0.0, 0.0, 13.47]], "sites_fractional": [["Ba", 0.6303, 0.1844, 0.3873], ["O", 0.8191, 0.7637, 0.6679], ["O", 0.8981, 0.4939, 0.3896], ["Ba", 0.5121, 0.4293, 0.6282], ["O", 0.9973, 0.144, 0.4], ["Ba", 0.8741, 0.5999, 0.2444], ["O", 0.778, 0.1667, 0.2713], ["O", 0.1436, 0.6951, 0.0977], ["Ba", 0.8982, 0.7324, 0.4535], ["Ba", 0.3854, 0.2182, 0.2802], ["O", 0.431, 0.3131, 0.4958], ["Ba", 0.8789, 0.3029, 0.3439], ["O", 0.4068, 0.0756, 0.399], ["Ba", 0.5605, 0.3804, 0.1186], ["O", 0.2196, 0.7789, 0.6506], ["Ba", 0.0096, 0.7751, 0.6987], ["Ba", 0.159, 0.7524, 0.4594], ["O", 0.2174, 0.0507, 0.8863], ["Ba", 0.5557, 0.8972, 0.7732], ["Ba", 0.3541, 0.1598, 0.5603], ["O", 0.1482, 0.9408, 0.3223], ["O", 0.3605, 0.8732, 0.1097], ["O", 0.5896, 0.6953, 0.1884], ["O", 0.3908, 0.5569, 0.6994], ["O", 0.4555, 0.4724, 0.2418], ["Ba", 0.0932, 0.1033, 0.2213], ["O", 0.8495, 0.4759, 0.9065], ["Ba", 0.3266, 0.9487, 0.2762], ["O", 0.1754, 0.1313, 0.6367], ["O", 0.8707, 0.0871, 0.7162], ["O", 0.6692, 0.9341, 0.1273], ["Ba", 0.4899, 0.5915, 0.8615], ["O", 0.0588, 0.6204, 0.8066], ["Ba", 0.6602, 0.6761, 0.5907], ["Ba", 0.8642, 0.3764, 0.0654], ["Ba", 0.8073, 0.9528, 0.6086], ["O", 0.7232, 0.667, 0.4153], ["O", 0.5451, 0.2095, 0.2015], ["Ba", 0.1953, 0.2058, 0.8037], ["Ba", 0.5218, 0.9555, 0.5019], ["O", 0.2468, 0.5921, 0.4676], ["Ba", 0.1021, 0.017, 0.4894], ["Ba", 0.6377, 0.5144, 0.3445], ["Ba", 0.6856, 0.6057, 0.0507], ["O", 0.9667, 0.899, 0.5233], ["O", 0.4091, 0.8978, 0.8804], ["Ba", 0.1991, 0.5968, 0.6868], ["Ba", 0.9843, 0.2021, 0.6198], ["Ba", 0.8352, 0.8798, 0.0752], ["O", 0.7211, 0.3372, 0.4384], ["Ba", 0.1474, 0.5582, 0.212], ["Ba", 0.9134, 0.1294, 0.8858], ["Ba", 0.3971, 0.6864, 0.5703], ["O", 0.9685, 0.996, 0.1489], ["O", 0.9984, 0.4949, 0.1374], ["Ba", 0.3692, 0.4609, 0.4074], ["O", 0.5944, 0.4605, 0.9491], ["Ba", 0.675, 0.8205, 0.2976], ["Ba", 0.0023, 0.6184, 0.9862], ["Ba", 0.7073, 0.3701, 0.8449], ["Ba", 0.9828, 0.4409, 0.7798], ["Ba", 0.3473, 0.0388, 0.0101], ["Ba", 0.2741, 0.7725, 0.981], ["Ba", 0.287, 0.9449, 0.7387], ["O", 0.7794, 0.2292, 0.9709], ["O", 0.6814, 0.5078, 0.7015], ["Ba", 0.7768, 0.6578, 0.8224], ["Ba", 0.6896, 0.1248, 0.1154], ["O", 0.4428, 0.0226, 0.6555], ["Ba", 0.799, 0.4593, 0.5488], ["O", 0.2803, 0.1003, 0.1824], ["O", 0.4113, 0.6587, 0.0156], ["O", 0.732, 0.4628, 0.1693], ["O", 0.6165, 0.7344, 0.8755], ["Ba", 0.5361, 0.8295, 0.0344], ["Ba", 0.8647, 0.0129, 0.3334], ["O", 0.843, 0.7062, 0.0076], ["O", 0.0508, 0.6674, 0.3252], ["O", 0.856, 0.8114, 0.2603], ["Ba", 0.4167, 0.6496, 0.1926], ["O", 0.6993, 0.997, 0.4498], ["O", 0.0369, 0.6504, 0.5658], ["Ba", 0.0509, 0.8261, 0.2088], ["Ba", 0.0606, 0.497, 0.471], ["O", 0.5348, 0.8064, 0.6143], ["O", 0.9617, 0.3879, 0.6011], ["O", 0.0223, 0.2579, 0.8109], ["O", 0.5135, 0.5507, 0.4918]]}, "structure_after_r2scan": {"lattice_angstrom": [[14.804, 0.737, -0.523], [0.737, 11.152, 0.624], [-0.523, 0.624, 13.462]], "sites_fractional": [["Ba", 0.6244, 0.2046, 0.3869], ["O", 0.8053, 0.7545, 0.6379], ["O", 0.8952, 0.5109, 0.3979], ["Ba", 0.5205, 0.4431, 0.6144], ["O", 0.0447, 0.1955, 0.3871], ["Ba", 0.9116, 0.6028, 0.2229], ["O", 0.7687, 0.1154, 0.3071], ["O", 0.1696, 0.68, 0.0733], ["Ba", 0.8797, 0.717, 0.4628], ["Ba", 0.398, 0.246, 0.2698], ["O", 0.4426, 0.2934, 0.4564], ["Ba", 0.8479, 0.3134, 0.3466], ["O", 0.3251, 0.0123, 0.49], ["Ba", 0.4945, 0.43, 0.0606], ["O", 0.2063, 0.7809, 0.6231], ["Ba", 0.0256, 0.7845, 0.6842], ["Ba", 0.1251, 0.6933, 0.4512], ["O", 0.211, 0.9885, 0.9006], ["Ba", 0.5581, 0.978, 0.8118], ["Ba", 0.2928, 0.2445, 0.5643], ["O", 0.1618, 0.8924, 0.331], ["O", 0.3972, 0.8723, 0.1565], ["O", 0.5624, 0.6013, 0.1364], ["O", 0.3998, 0.5735, 0.6814], ["O", 0.3515, 0.4648, 0.2308], ["Ba", 0.1058, 0.176, 0.2088], ["O", 0.8598, 0.4768, 0.8831], ["Ba", 0.3211, 0.9418, 0.3073], ["O", 0.1731, 0.1521, 0.6616], ["O", 0.9234, 0.9694, 0.7484], ["O", 0.6658, 0.9585, 0.1247], ["Ba", 0.4986, 0.6583, 0.8254], ["O", 0.0995, 0.6099, 0.8222], ["Ba", 0.631, 0.7492, 0.5741], ["Ba", 0.9092, 0.3, 0.0442], ["Ba", 0.8108, 0.9714, 0.5951], ["O", 0.7034, 0.697, 0.4182], ["O", 0.5459, 0.2546, 0.2001], ["Ba", 0.1781, 0.201, 0.8387], ["Ba", 0.4832, 0.0611, 0.5515], ["O", 0.2255, 0.4785, 0.5131], ["Ba", 0.1476, 0.0061, 0.4921], ["Ba", 0.6039, 0.5672, 0.3349], ["Ba", 0.7162, 0.5624, 0.0524], ["O", 0.9679, 0.9198, 0.5099], ["O", 0.4394, 0.9373, 0.9096], ["Ba", 0.2304, 0.557, 0.6898], ["Ba", 0.9987, 0.1359, 0.647], ["Ba", 0.8232, 0.9175, 0.0756], ["O", 0.6955, 0.3761, 0.4356], ["Ba", 0.1739, 0.4881, 0.1927], ["Ba", 0.9581, 0.0508, 0.9101], ["Ba", 0.3757, 0.7662, 0.5628], ["O", 0.9897, 0.0487, 0.1282], ["O", 0.0561, 0.3861, 0.1008], ["Ba", 0.3621, 0.5052, 0.4111], ["O", 0.6403, 0.3949, 0.9797], ["Ba", 0.6978, 0.9078, 0.312], ["Ba", 0.0115, 0.5815, 0.9787], ["Ba", 0.7319, 0.3463, 0.8394], ["Ba", 0.9771, 0.4508, 0.7465], ["Ba", 0.3347, 0.0349, 0.0311], ["Ba", 0.2179, 0.7397, 0.9054], ["Ba", 0.3201, 0.9694, 0.7457], ["O", 0.8068, 0.151, 0.9581], ["O", 0.6554, 0.5219, 0.6964], ["Ba", 0.7853, 0.6981, 0.8264], ["Ba", 0.6916, 0.1915, 0.1167], ["O", 0.4135, 0.1395, 0.7018], ["Ba", 0.7804, 0.4804, 0.5552], ["O", 0.2749, 0.1285, 0.193], ["O", 0.3751, 0.6213, 0.9498], ["O", 0.819, 0.4036, 0.1685], ["O", 0.636, 0.7645, 0.8952], ["Ba", 0.5505, 0.8294, 0.062], ["Ba", 0.9355, 0.0127, 0.3225], ["O", 0.8717, 0.7103, 0.0232], ["O", 0.0746, 0.6222, 0.2854], ["O", 0.8668, 0.8273, 0.2669], ["Ba", 0.363, 0.6661, 0.1252], ["O", 0.6436, 0.986, 0.5024], ["O", 0.0245, 0.6013, 0.581], ["Ba", 0.0823, 0.8293, 0.1767], ["Ba", 0.0446, 0.4067, 0.4793], ["O", 0.4811, 0.8525, 0.6821], ["O", 0.9227, 0.3388, 0.603], ["O", 0.0182, 0.2283, 0.8217], ["O", 0.4919, 0.6206, 0.4719]]}, "run_times": ["r²SCAN and HSE06 on the channel's crystal in our DFT code (8 atoms): 8 s on 16 vCPUs (Intel Xeon).", "melt, quench and vibrations of the glass with PET-MAD, 6 runs (88 atoms): 935 to 1,506 s each on 4 vCPUs (AMD EPYC).", "r²SCAN relaxation of the glass in our DFT code, 6 runs (88 atoms): 201 to 2,735 s each on 16 vCPUs (AMD EPYC, Intel Xeon).", "levels of the glass in our DFT code, once with HSE06 and twice with dielectric-dependent PBE0, 6 runs (88 atoms): 299 to 526 s each on 16 vCPUs (AMD EPYC, Intel Xeon).", "melt and quench of the insulator on the channel with PET-MAD, 10 runs (262 atoms): 591 to 2,908 s each on 16 vCPUs (AMD EPYC, Intel Xeon).", "r²SCAN relaxation of the stack in our DFT code, 10 runs (358 atoms): 234 to 407 s each on 16 vCPUs (AMD EPYC, Intel Xeon)."]}